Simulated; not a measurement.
{"formula": "Rh2FeSi", "space_group": "P4/mmm", "property": "Bader charges", "method": {"name": "r²SCAN, with Bader's analysis of the density", "program": "our DFT code", "known_error": "In our tests on over 100 crystals, our DFT code's and VASP's mean charges of an element differed by 0.01 e in the median, and by about 0.3 e at most, in perchlorates, where our DFT code's match a calculation with all the electrons."}, "notes": ["A Bader charge is not an oxidation state: in a salt it's usually smaller, and in an alloy it also counts how the atoms share the space.", "Our own script averages the atoms' charges, and gives any maximum of the density on a bond between two like atoms of a non-metal or metalloid to those atoms.", "Electrons between the atoms, as in an electride, count as an atom's unless the density has a maximum there.", "The remaining notes are on the crystal's structure and ground state.", "r²SCAN puts the magnetic metals Cr, Fe and Co too low in energy beside many of their compounds, so one that has been made can seem unstable, most of all where that element is among its competing phases.", "r²SCAN can give a metal moments that are too large, or that the real one lacks, and can choose the wrong order."], "caution": "The crystal's structure or ground state is in some doubt; see the notes after the results.", "values": {"mean_charges_e": {"Rh": -0.84, "Fe": 0.6, "Si": 1.09}, "mean_basin_volumes_Å3": {"Rh": 16.0, "Fe": 11.3, "Si": 8.6}}, "structure": {"cell": {"a": 2.811, "c": 6.559}, "sites": [["Rh", "2g", 0, 0, 0.2793], ["Fe", "1c", 0.5, 0.5, 0], ["Si", "1d", 0.5, 0.5, 0.5]], "relaxed_in": "r²SCAN", "starting_structure": "a calculated one from the Alexandria database"}, "ground_state": {"method": "r²SCAN", "program": "our DFT code", "energy_above_hull_meV_per_atom": 70, "magnetic_order": "ferromagnetic"}, "notes_on_the_results": {"notes": ["The remaining notes are on the crystal's structure and ground state.", "Another structure of this formula, one built by analogy with a form of Rh₂FeSn, in space group I4/mmm, lies 19 meV per atom below the crystal."]}, "run_times": {"this_property": ["Our DFT code, r²SCAN single point with Bader charges (4 atoms, 4,624 k-points, spin-polarised): 42 s on 4 vCPUs (AMD EPYC)."]}}